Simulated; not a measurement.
{"formula": "C14H12FNO2", "space_group": "Pc", "property": "orbital make-up of the electronic states", "method": {"name": "r²SCAN+rVV10, with Löwdin's projections of the states", "program": "our DFT code", "known_error": "In our tests on 61 crystals, our DFT code and VASP agreed within 0.05 eV on a centre and 1 point on a share nine times in ten, but another choice of orbitals often changes a share by 10 to 60% of itself, and typically moves a centre by 0.1 eV, or by 0.3 for an early metal's d and 0.7 for a metal's p."}, "notes": ["Our DFT code projects the states on free atoms' orbitals, made orthogonal by Löwdin's method, and our own script averages over energy, so counts and shares are approximate.", "A shell's centre is the mean energy of the middle 80% of its filled states, over all its element's atoms, and its marks are the means around their 10% and 90% points. Its count includes its share of the bonds, so a formally empty shell has one too.", "Energies are from the valence-band top, and states are counted down to −12 eV. A shell may have gaps between its marks, so its centre is a mean and needn't be a level. Weight in a distant band can pull a mark far out, and the centre too.", "The shares of the highest filled and the lowest empty state are means over any states that are degenerate with them. Those within 0.3 eV can differ, since a flatter band nearby can outweigh that state.", "The rest of the states lies in shells that aren't named, such as most elements' outer s, or in no orbital, as between the atoms.", "The remaining notes are on the crystal's structure and ground state.", "In a crystal of molecules, the gap in r²SCAN+rVV10 was typically 35 to 45% narrower than by G₀W₀ in our tests."], "caution": "Some of these results are doubtful; see the notes after them.", "values": {"filled_shells": {"C 2p": {"electrons_per_atom": 2.7, "centre_eV": -5.27, "lower_mark_eV": -9.8, "upper_mark_eV": -1.1}, "H 1s": {"electrons_per_atom": 0.7, "centre_eV": -6.14, "lower_mark_eV": -10.2, "upper_mark_eV": -3.1}, "O 2p": {"electrons_per_atom": 4.4, "centre_eV": -4.89, "lower_mark_eV": -9.0, "upper_mark_eV": -1.3}, "N 2p": {"electrons_per_atom": 3.6, "centre_eV": -4.21, "lower_mark_eV": -9.5, "upper_mark_eV": -0.6}, "F 2p": {"electrons_per_atom": 5.3, "centre_eV": -6.24, "lower_mark_eV": -9.3, "upper_mark_eV": -3.4}}, "shares_within_0.3_eV_of_the_valence_band_top_percent": {"C 2p": 67, "O 2p": 14, "N 2p": 14, "F 2p": 2, "H 1s": 2, "the rest": 1}, "shares_within_0.3_eV_of_the_conduction_band_bottom_percent": {"C 2p": 73, "N 2p": 16, "O 2p": 6, "H 1s": 1, "F 2p": 1, "the rest": 3}, "shares_of_the_highest_filled_state_percent": {"C 2p": 66, "N 2p": 15, "O 2p": 14, "F 2p": 2, "H 1s": 1, "the rest": 1}, "shares_of_the_lowest_empty_state_percent": {"C 2p": 72, "N 2p": 17, "O 2p": 6, "H 1s": 1, "F 2p": 1, "the rest": 3}}, "structure": {"cell": {"a": 13.068, "b": 6.975, "c": 6.174, "beta": 97.64}, "sites": [["C", "2a", 0, 0.1548, 0], ["C", "2a", 0.0189, 0.3174, 0.5929], ["C", "2a", 0.0958, 0.166, 0.932], ["C", "2a", 0.1051, 0.2492, 0.7282], ["C", "2a", 0.2197, 0.3579, 0.4861], ["C", "2a", 0.4435, 0.2517, 0.0462], ["C", "2a", 0.4498, 0.174, 0.842], ["C", "2a", 0.5282, 0.3259, 0.1775], ["C", "2a", 0.5453, 0.1711, 0.767], ["C", "2a", 0.6238, 0.3189, 0.1027], ["C", "2a", 0.6332, 0.2404, 0.8973], ["C", "2a", 0.8119, 0.1997, 0.9401], ["C", "2a", 0.9108, 0.2156, 0.8659], ["C", "2a", 0.9214, 0.2943, 0.6579], ["H", "2a", 0.0243, 0.3816, 0.4352], ["H", "2a", 0.1648, 0.1135, 0.0307], ["H", "2a", 0.1788, 0.7089, 0.8396], ["H", "2a", 0.1954, 0.5067, 0.4967], ["H", "2a", 0.3024, 0.352, 0.4807], ["H", "2a", 0.381, 0.1167, 0.7467], ["H", "2a", 0.5193, 0.3883, 0.3347], ["H", "2a", 0.5533, 0.8885, 0.108], ["H", "2a", 0.6912, 0.3788, 0.201], ["H", "2a", 0.7765, 0.3144, 0.5985], ["H", "2a", 0.8105, 0.8465, 0.6094], ["H", "2a", 0.9919, 0.904, 0.6595], ["O", "2a", 0.2023, 0.2555, 0.6777], ["O", "2a", 0.8381, 0.3462, 0.521], ["N", "2a", 0.7274, 0.2379, 0.8131], ["F", "2a", 0.351, 0.2531, 0.1221]], "relaxed_in": "r²SCAN+rVV10", "starting_structure": "a measured one from the Crystallography Open Database"}, "ground_state": {"method": "r²SCAN+rVV10", "program": "our DFT code", "energy_above_hull_meV_per_atom": 253, "magnetic_order": "none"}, "notes_on_the_results": {"notes": ["What a shell has below the lowest energy that is counted, as in the 2s bands of N, O and F, is left out, so its count can be short. That limit may run through a band here, so the marks and centres of H 1s may depend on it.", "The remaining notes are on the crystal's structure and ground state.", "Its volume ends 7% smaller than in the measured structure from which it began. The calculation leaves out thermal and zero-point expansion."]}, "run_times": {"this_property": ["Our DFT code, r²SCAN+rVV10 single point with density of states (60 atoms, 48 k-points, 360-point k-mesh for the density of states): 2.4 min on 16 vCPUs (AMD EPYC)."]}}